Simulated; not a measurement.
{"formula": "Sr2IrPd3Ge4", "space_group": "P-4m2", "property": "orbital make-up of the electronic states", "method": {"name": "r²SCAN, with Löwdin's projections of the states", "program": "our DFT code", "known_error": "In our tests on 61 crystals, our DFT code and VASP agreed within 0.05 eV on a centre and 1 point on a share nine times in ten, but another choice of orbitals often changes a share by 10 to 60% of itself, and typically moves a centre by 0.1 eV, or by 0.3 for an early metal's d and 0.7 for a metal's p."}, "notes": ["Our DFT code projects the states on free atoms' orbitals, made orthogonal by Löwdin's method, and our own script averages over energy, so counts and shares are approximate.", "A shell's centre is the mean energy of the middle 80% of its filled states, over all its element's atoms, and its marks are the means around their 10% and 90% points. Its count includes its share of the bonds, so a formally empty shell has one too.", "Energies are from the Fermi level, and states are counted down to −12 eV, or −17 for Ge 4s and Ge 4p. A shell may have gaps between its marks, so its centre is a mean and needn't be a level. Weight in a distant band can pull a mark far out, and the centre too.", "Densities of states are of both spins, and are converged to about 5%, except beside narrow peaks and in dips. Those at the Fermi level are averaged over about 0.1 eV, so beside a steep edge they take in its tail.", "The rest of the states lies in shells that aren't named, such as most elements' outer s, or in no orbital, as between the atoms. Most metals' empty p shells aren't projected on, so their neighbours' counts and shares take in part of that weight.", "The empty d shell of Sr is projected on for the shares, and not for the counts.", "The d shell of Sr is wide enough to take in part of the neighbours' states, so its weight at the Fermi level can be too high.", "These states are calculated without spin–orbit coupling, which would split Ir 5d."], "values": {"filled_shells": {"Ir 5d": {"electrons_per_atom": 8.1, "centre_eV": -2.97, "lower_mark_eV": -5.1, "upper_mark_eV": -1.3}, "Pd 4d": {"electrons_per_atom": 9.3, "centre_eV": -3.65, "lower_mark_eV": -5.2, "upper_mark_eV": -2.0}, "Ge 4s": {"electrons_per_atom": 1.5, "centre_eV": -8.81, "lower_mark_eV": -10.5, "upper_mark_eV": -2.5}, "Ge 4p": {"electrons_per_atom": 3.0, "centre_eV": -3.32, "lower_mark_eV": -5.9, "upper_mark_eV": -0.5}}, "states_at_the_fermi_level_per_eV_per_atom": 0.45, "mean_states_per_eV_per_atom_in_ranges_from_the_fermi_level": {"−1.5 to 0 eV": 0.44, "−0.3 to 0 eV": 0.45, "0 to 0.3 eV": 0.48, "0 to 1.5 eV": 0.42}, "shares_at_the_fermi_level_percent": {"Ge 4p": 37, "Pd 4d": 18, "Ir 5d": 17, "Sr 4d": 16, "Ge 4s": 4, "the rest": 8}, "states_at_the_fermi_level_per_eV_per_atom_of_its_element": {"Sr 4d": 0.36, "Ir 5d": 0.76, "Pd 4d": 0.28, "Ge 4s": 0.042, "Ge 4p": 0.42}}, "structure": {"cell": {"a": 4.287, "c": 10.577}, "sites": [["Sr", "2g", 0, 0.5, 0.2532], ["Ir", "1a", 0, 0, 0], ["Pd", "1b", 0.5, 0.5, 0], ["Pd", "2g", 0, 0.5, 0.6318], ["Ge", "1c", 0.5, 0.5, 0.5], ["Ge", "1d", 0, 0, 0.5], ["Ge", "2g", 0, 0.5, 0.8759]], "relaxed_in": "r²SCAN", "starting_structure": "a calculated one from the Alexandria database"}, "ground_state": {"method": "r²SCAN", "program": "our DFT code", "energy_above_hull_meV_per_atom": 35, "magnetic_order": "none"}, "notes_on_the_results": {"notes": ["Within 1.5 eV of the Fermi level the density of states, per eV and atom and averaged over about 0.1 eV, is highest (0.56) at −0.50 eV. Within 1.5 eV of the Fermi level it is lowest (0.25) at +1.40 eV."]}, "run_times": {"this_property": ["Our DFT code, r²SCAN single point with density of states, 2 runs (10 atoms, 256 k-points, 1,575-point k-mesh for the density of states): 33 to 35 s each on 16 vCPUs (AMD EPYC).", "Of these, the runs added for the analysis of the shells (methods run: r²SCAN) used 9.3 vCPU-minutes.", "Of these, the runs added for the analysis of the Fermi level (methods run: r²SCAN) used 8.8 vCPU-minutes.", "A calculation may also rest on runs that weren't added for it."]}}